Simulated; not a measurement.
{"formula": "Cu2NiF6", "space_group": "C2/m", "property": "band gap and magnetic moments under pressure", "method": {"name": "r²SCAN+U (U = 2.4 eV on Ni), from cells of slightly less and more volume with the shape and atoms relaxed, at 0 K", "program": "dft", "known_error": "In our tests of r²SCAN on nine mostly stiff crystals without moments, the gap's dE/d ln V was on average 1.0 eV from the measured one and its dE/dP 7 meV per GPa, though a soft crystal's error per GPa can be many times that, and those tests say nothing of a magnet's slopes."}, "notes": ["The remaining notes are on the crystal's structure and ground state.", "r²SCAN+U can choose the wrong magnetic order, or give one to a crystal that really has none."], "caution": "The crystal's structure or ground state is in some doubt; see the notes after the results.", "structure": {"cell": {"a": 5.392, "b": 8.397, "c": 4.469, "beta": 94.75}, "sites": [["Cu", "4g", 0, 0.3273, 0], ["Ni", "2c", 0, 0, 0.5], ["F", "4i", 0.3393, 0, 0.7641], ["F", "8j", 0.147, 0.1663, 0.2514]], "relaxed_in": "r²SCAN+U (U = 2.4 eV on Ni)", "starting_structure": "a calculated one from the Alexandria database"}, "values": {"gap_slope_with_pressure_meV_per_GPa": -28.9, "gap_slope_with_log_volume_eV": 2.61, "least_direct_gap_slope_with_log_volume_eV": 2.73, "log_moment_slope_with_log_volume": 0.1, "hydrostatic_bulk_modulus_GPa": 90.3}, "ground_state": {"method": "r²SCAN+U", "program": "dft", "energy_above_hull_meV_per_atom": 46, "band_gap_eV": 0.91, "magnetic_order": "ferrimagnetic"}, "notes_on_the_results": {"notes": ["With 2% less and more volume (steps of 0.02 in ln V), and the shape and atoms relaxed, in the same magnetic order, the pressure changes by +1.92 and −1.69 GPa, which is a bulk modulus of 90.3 GPa. Each 1% of volume changes a by 0.43%, b by 0.08% and c by 0.50%, and the angles too.", "The r²SCAN+U gap changes by −52 meV when squeezed and by +52 meV when stretched, so dE/d ln V is 2.61 eV and dE/dP is −28.9 meV per GPa.", "The least direct gap changes by −54 meV when squeezed and by +55 meV when stretched, so its dE/d ln V is 2.73 eV and its dE/dP is −30.2 meV per GPa.", "The integral of the spin density's size, which is 0.43 μB per atom, changes by −0.20% when squeezed and by +0.19% when stretched, so d ln m/d ln V is 0.10.", "The remaining notes are on the crystal's structure and ground state.", "The crystal's relaxation began in space group P-31m with 9 atoms in the primitive cell, and didn't keep that symmetry.", "The crystal has moments on Cu, which has no U, and in our tests on such compounds the gap in r²SCAN+U was typically a third of HSE06's."]}, "run_times": {"this_property": ["r²SCAN+U relaxation in a fixed cell, 7 runs (18 atoms, 180 k-points, spin-polarised): from 33 s (3 steps) to 71 s (4 steps) on 16 vCPUs, summing to 5.6 min.", "r²SCAN+U single point, 3 runs (9 atoms, 360 k-points, spin-polarised): 10 to 12 s each on 16 vCPUs (AMD EPYC), summing to 34 s.", "r²SCAN+U single point with band energies, 3 runs (9 atoms, 360 k-points, spin-polarised): from 13 s (bands at 81 k-points) to 15 s (bands at 80 k-points) on 16 vCPUs, summing to 42 s.", "Together these used 1.8 vCPU-hours."]}}